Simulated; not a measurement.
{"material": "amorphous SiO₂/largely crystalline HfO₂ with an oxide layer of 50% Ge and 50% V, at 3.6×10¹⁴ cations/cm²", "family": "thinner and thicker dipole layers between amorphous silica and largely crystalline hafnia", "design": {"dopant": "V", "codopant": "Ge", "share": 50, "cations": 4}, "added_cations_1e14_per_cm2": {"Ge": 1.81, "V": 1.81}, "method": "Learned potentials made this structure. NEP89 quenched the two films, and PET-MAD relaxed them, and then, with every mass set to 25 u, melted the middle of the stack at 5000 K, held it at 3200 K for 4.5 ps, cooled it to 1400 K in 9 ps and then to 100 K, and relaxed it. r²SCAN at 500 eV (PAW, Γ point, dipole correction) then relaxed it for up to 12 steps, towards 0.12 eV/Å. Atoms tagged 0 stayed where the potentials put them, and those tagged 2 moved as one body. The undoped stacks' and crystalline oxides' values were calculated beforehand in the DFT code, with the same PAW files. A threshold shift is the vacuum step of a blank, which is the same stack with a layer of HfO₂, less this stack's. The blank's layer has as many cations as this one. What HSE06 adds to the blank is taken from a blank with eight. No cell was tested for whether bonds still join the silica to the hafnia.", "check_against_measurements": "At this dose the method failed its check. With La, Al and Y, mean shifts from the blank were 0.165 V off, where predicting no shift gives 0.166, though the three came out in the measured order. From the stack with no layer, which wasn't the check's zero, they were 0.05 V off. The measured values were interpolated or scaled from other doses, and the other elements and quantities are unchecked at this one. No measured shift was compared for Ge. No measured shift was compared for V.", "limits": "There is no silicon channel, gate metal or fixed charge, and the layer was put at the interface by hand. The potentials have no explicit long-range electrostatics. PET-MAD's energies favour large dipoles more than r²SCAN's do, so it probably exaggerates differences between layers. The slab's free faces can set its gap. The melt's height is fixed by an assumed volume for each oxide, which the added thickness mostly repeats.", "note": "This is one small glass. Its step scatters from glass to glass by 0.6 to 1.2 V, depending on the layer, so only the mean of many is a prediction. A state's shares are as the DFT code divides it among the atoms, and another division would give other shares.", "zero_of_the_shifts": "The blank only adds HfO₂ to HfO₂, which should shift nothing, yet its vacuum step lies 0.21 ± 0.05 V from that of the stack with no layer, for an unknown cause. So the zero of these shifts is unsure by about that much, and those from the blank were mostly more negative than the measured ones. This layer's mean shift is negative from the blank and positive from the stack with no layer, so the calculation doesn't show which way it moves a threshold.", "threshold_shift_of_all_cells_V": {"mean": -0.14, "standard_error": 0.072, "cells": 121, "mean_from_the_stack_with_no_layer": 0.063}, "r2SCAN": {"vacuum_step_hafnia_less_silica_eV": -1.213, "slab_gap_eV": 2.747, "highest_filled_state_shares": {"O": 0.95, "Si": 0.01, "Hf": 0.04, "Ge": 0.0, "V": 0.01}, "lowest_empty_state_shares": {"O": 0.29, "Si": 0.01, "Hf": 0.02, "Ge": 0.0, "V": 0.68}, "threshold_shift_V": 0.521, "largest_force_left_eV_per_angstrom": 0.105, "dopants": {"Ge": {"effective_coordination_number": 3.97, "oxygen_bond_angstrom": 1.752, "share_of_its_oxygens_on_Si": 0.25, "share_of_its_oxygens_on_Hf": 0.62}, "V": {"effective_coordination_number": 3.63, "oxygen_bond_angstrom": 1.707, "share_of_its_oxygens_on_Si": 0.12, "share_of_its_oxygens_on_Hf": 0.62}}, "Si_O_Si_bridges": 45, "oxygens_on_one_Si": 6, "O_O_bonds": 0}, "structure_from_the_learned_potentials": {"cell_angstrom": [10.5, 10.5, 28.0], "elements": "O Si O O Si O O O O O O O Si Si O O Si Si O O Si O O O O O O Si Si O Si Si O Si Si Si O Si O O O Si Si O O O O O Si Si O O Si Si O O O O O O Si O O O O Si O O O O Si O O O O Hf O O Hf O O O O O O O Hf O O O O O O Hf O O O O Hf O O O Hf Hf O O Hf Hf O O O O O O O O Hf O Hf O Hf Hf O Hf O Hf O Hf O Hf Hf O Hf O O Hf O Hf Hf O O Hf O Hf O O Ge O Ge O O V V O O O O", "tags": "1110101000100111000001001001111110110001010111110001001000010100101100101222221122111122212121221122121111222111111212221222212121112121222112111111111111111", "positions_angstrom": [[2.572, 5.229, 10.327], [1.438, 8.166, 11.898], [8.835, 2.862, 11.401], [10.174, 3.996, 5.205], [4.529, 1.983, 11.117], [6.128, 1.006, 5.683], [5.709, 1.412, 10.191], [4.032, 7.667, 8.306], [0.287, 7.834, 7.521], [8.171, 8.088, 7.87], [6.119, 9.26, 16.956], [9.475, 1.37, 5.596], [5.433, 10.312, 6.577], [3.701, 4.378, 9.526], [9.697, 8.71, 9.854], [8.948, 0.178, 11.647], [9.619, 8.668, 8.271], [2.504, 10.096, 6.839], [2.319, 4.42, 5.583], [2.261, 8.677, 6.037], [0.765, 8.012, 5.976], [7.031, 6.591, 9.997], [1.303, 0.606, 6.466], [10.314, 9.224, 5.366], [7.515, 8.65, 11.322], [5.412, 8.695, 6.26], [7.575, 3.194, 5.507], [1.88, 5.157, 11.782], [6.273, 3.576, 13.273], [3.611, 2.911, 10.176], [5.865, 8.602, 11.478], [9.048, 1.402, 10.65], [10.33, 4.374, 9.77], [4.936, 7.294, 7.002], [6.063, 5.801, 11.045], [10.359, 3.272, 10.918], [6.409, 2.52, 7.809], [6.594, 1.3, 8.87], [6.242, 6.45, 7.449], [0.12, 1.777, 10.279], [8.523, 5.543, 8.429], [9.08, 9.102, 11.309], [10.264, 0.127, 6.25], [8.113, 1.191, 9.365], [0.876, 3.883, 11.977], [6.808, 1.893, 16.663], [0.361, 4.7, 15.045], [4.8, 9.08, 10.267], [9.132, 2.937, 5.913], [0.816, 5.0, 5.837], [6.099, 10.469, 8.06], [2.244, 8.345, 10.47], [6.217, 2.586, 6.184], [9.75, 4.507, 8.303], [1.17, 6.568, 12.051], [9.269, 3.171, 7.518], [0.504, 5.069, 7.435], [4.152, 6.164, 6.126], [0.719, 6.55, 5.273], [5.121, 4.968, 10.019], [3.755, 4.588, 6.356], [2.786, 4.944, 13.122], [2.544, 9.824, 8.431], [3.454, 4.271, 7.92], [10.394, 8.674, 12.184], [7.463, 6.754, 8.442], [5.397, 7.064, 11.81], [9.469, 1.221, 15.642], [3.888, 0.28, 6.436], [4.923, 3.544, 5.858], [3.415, 8.754, 9.399], [9.679, 10.195, 7.713], [0.969, 6.205, 17.503], [2.687, 2.484, 20.775], [10.461, 2.476, 20.97], [4.091, 7.725, 21.265], [2.719, 0.727, 22.726], [7.971, 0.728, 22.726], [10.43, 4.59, 17.098], [5.585, 9.57, 12.716], [10.455, 5.972, 20.974], [7.965, 4.227, 22.741], [1.171, 3.31, 17.87], [6.55, 4.342, 18.713], [2.57, 0.278, 14.719], [0.55, 9.13, 16.118], [9.338, 4.223, 21.265], [2.715, 4.224, 22.736], [0.28, 0.721, 22.785], [8.661, 3.446, 16.781], [2.678, 5.97, 20.778], [4.373, 8.318, 14.751], [7.928, 5.97, 20.78], [7.922, 5.816, 18.689], [7.938, 2.486, 20.78], [10.462, 9.471, 20.966], [5.337, 0.31, 15.017], [3.821, 7.718, 19.114], [1.429, 2.475, 22.358], [7.968, 7.723, 22.731], [1.598, 0.775, 18.096], [5.526, 7.73, 22.795], [3.866, 10.394, 13.31], [10.281, 0.348, 17.252], [8.923, 6.149, 17.013], [7.216, 8.376, 14.607], [4.091, 4.227, 21.265], [6.68, 2.478, 22.362], [5.207, 9.475, 20.973], [6.617, 4.8, 12.23], [8.972, 7.656, 19.17], [2.414, 8.852, 13.02], [9.256, 1.154, 18.835], [3.828, 4.236, 19.157], [3.5, 9.598, 16.915], [0.276, 7.724, 22.79], [2.385, 8.931, 15.323], [5.531, 0.727, 22.788], [9.343, 7.721, 21.262], [5.524, 4.227, 22.794], [7.363, 9.151, 18.657], [4.097, 0.728, 21.261], [2.716, 7.723, 22.732], [6.675, 5.976, 22.365], [5.212, 2.479, 20.972], [7.744, 2.553, 18.571], [5.204, 5.978, 20.979], [2.651, 9.496, 18.703], [2.685, 9.474, 20.777], [4.762, 5.984, 18.665], [10.236, 7.735, 17.444], [6.437, 7.234, 18.709], [1.428, 9.471, 22.357], [2.82, 4.276, 15.729], [7.937, 9.474, 20.778], [2.746, 2.505, 18.611], [0.274, 4.222, 22.791], [9.348, 0.723, 21.26], [6.678, 9.475, 22.359], [3.953, 0.728, 19.042], [6.602, 0.599, 18.737], [1.424, 5.971, 22.362], [8.821, 9.412, 17.377], [5.196, 0.615, 17.172], [9.202, 4.209, 19.093], [5.308, 2.58, 12.427], [8.12, 2.314, 15.522], [7.609, 2.864, 13.94], [4.521, 4.019, 16.055], [3.494, 0.924, 11.717], [4.913, 5.536, 16.784], [1.926, 5.256, 14.66], [5.882, 9.055, 15.143], [2.008, 6.872, 15.008], [0.857, 8.816, 18.649], [5.417, 4.005, 14.587], [4.228, 2.533, 17.019]]}, "structure_after_r2SCAN": {"cell_angstrom": [10.5, 10.5, 28.0], "elements": "O Si O O Si O O O O O O O Si Si O O Si Si O O Si O O O O O O Si Si O Si Si O Si Si Si O Si O O O Si Si O O O O O Si Si O O Si Si O O O O O O Si O O O O Si O O O O Si O O O O Hf O O Hf O O O O O O O Hf O O O O O O Hf O O O O Hf O O O Hf Hf O O Hf Hf O O O O O O O O Hf O Hf O Hf Hf O Hf O Hf O Hf O Hf Hf O Hf O O Hf O Hf Hf O O Hf O Hf O O Ge O Ge O O V V O O O O", "tags": "1110101000100111000001001001111110110001010111110001001000010100101100101222221122111122212121221122121111222111111212221222212121112121222112111111111111111", "positions_angstrom": [[2.546, 5.245, 10.305], [1.317, 8.138, 11.822], [8.828, 2.866, 11.386], [10.174, 3.996, 5.205], [4.456, 1.966, 11.059], [6.128, 1.006, 5.683], [5.718, 1.466, 10.197], [4.032, 7.667, 8.306], [0.287, 7.834, 7.521], [8.171, 8.088, 7.87], [5.745, 9.366, 16.849], [9.475, 1.37, 5.596], [5.433, 10.312, 6.577], [3.667, 4.382, 9.513], [9.636, 8.723, 9.86], [8.883, 0.181, 11.654], [9.619, 8.668, 8.271], [2.504, 10.096, 6.839], [2.319, 4.42, 5.583], [2.261, 8.677, 6.037], [0.765, 8.012, 5.976], [7.02, 6.594, 9.998], [1.303, 0.606, 6.466], [10.314, 9.224, 5.366], [7.422, 8.676, 11.343], [5.412, 8.695, 6.26], [7.575, 3.194, 5.507], [1.817, 5.177, 11.735], [6.067, 3.623, 13.243], [3.555, 2.906, 10.123], [5.774, 8.616, 11.503], [9.027, 1.398, 10.655], [10.334, 4.347, 9.765], [4.936, 7.294, 7.002], [6.005, 5.821, 11.014], [10.361, 3.242, 10.911], [6.409, 2.52, 7.809], [6.594, 1.3, 8.87], [6.242, 6.45, 7.449], [0.106, 1.738, 10.293], [8.523, 5.543, 8.429], [8.991, 9.107, 11.307], [10.264, 0.127, 6.25], [8.11, 1.173, 9.359], [0.894, 3.847, 11.963], [6.513, 1.965, 16.561], [0.103, 4.837, 14.973], [4.734, 9.099, 10.283], [9.132, 2.937, 5.913], [0.816, 5.0, 5.837], [6.099, 10.469, 8.06], [2.171, 8.306, 10.418], [6.217, 2.586, 6.184], [9.75, 4.507, 8.303], [0.997, 6.543, 11.929], [9.269, 3.171, 7.518], [0.504, 5.069, 7.435], [4.152, 6.164, 6.126], [0.719, 6.55, 5.273], [5.085, 4.99, 9.973], [3.755, 4.588, 6.356], [2.692, 5.107, 13.099], [2.544, 9.824, 8.431], [3.454, 4.271, 7.92], [10.286, 8.651, 12.183], [7.463, 6.754, 8.442], [5.32, 7.07, 11.779], [9.197, 1.279, 15.583], [3.888, 0.28, 6.436], [4.923, 3.544, 5.858], [3.376, 8.742, 9.393], [9.679, 10.195, 7.713], [0.565, 6.397, 17.472], [2.258, 2.64, 20.657], [10.032, 2.632, 20.852], [3.662, 7.881, 21.147], [2.29, 0.883, 22.608], [7.541, 0.884, 22.609], [10.075, 4.757, 17.003], [5.458, 9.539, 12.778], [10.026, 6.128, 20.856], [7.536, 4.382, 22.623], [0.828, 3.537, 17.828], [6.184, 4.446, 18.544], [2.267, 0.349, 14.527], [0.192, 9.196, 15.934], [8.908, 4.378, 21.148], [2.286, 4.38, 22.618], [-0.149, 0.877, 22.667], [8.358, 3.538, 16.683], [2.249, 6.126, 20.66], [4.094, 8.414, 14.714], [7.499, 6.126, 20.662], [7.511, 5.956, 18.566], [7.508, 2.642, 20.662], [10.032, 9.626, 20.848], [5.042, 0.406, 14.909], [3.369, 7.893, 18.984], [0.999, 2.631, 22.24], [7.538, 7.879, 22.613], [1.265, 0.997, 17.938], [5.097, 7.886, 22.677], [3.686, 10.421, 13.261], [9.947, 0.425, 17.246], [8.528, 6.28, 16.883], [6.928, 8.274, 14.648], [3.662, 4.382, 21.147], [6.25, 2.634, 22.244], [4.778, 9.631, 20.856], [6.503, 4.809, 12.201], [8.586, 7.794, 19.044], [2.266, 8.82, 12.954], [8.872, 1.258, 18.769], [3.455, 4.41, 19.044], [3.11, 9.738, 16.809], [-0.153, 7.88, 22.672], [2.039, 9.038, 15.204], [5.102, 0.882, 22.67], [8.914, 7.877, 21.144], [5.094, 4.382, 22.676], [6.982, 9.291, 18.542], [3.667, 0.884, 21.144], [2.286, 7.879, 22.615], [6.246, 6.132, 22.248], [4.783, 2.635, 20.854], [7.368, 2.698, 18.452], [4.775, 6.134, 20.861], [2.232, 9.691, 18.584], [2.256, 9.63, 20.659], [4.325, 6.182, 18.543], [9.809, 7.883, 17.284], [6.024, 7.376, 18.617], [0.998, 9.627, 22.24], [2.541, 4.282, 15.617], [7.508, 9.63, 20.66], [2.404, 2.683, 18.497], [-0.156, 4.378, 22.674], [8.918, 0.879, 21.142], [6.248, 9.631, 22.242], [3.554, 0.854, 18.941], [6.195, 0.716, 18.632], [0.994, 6.126, 22.244], [8.398, 9.542, 17.229], [4.84, 0.718, 17.047], [8.804, 4.372, 18.983], [5.083, 2.633, 12.411], [7.856, 2.356, 15.456], [7.381, 2.868, 13.859], [4.259, 4.136, 15.975], [3.451, 0.842, 11.573], [4.525, 5.696, 16.673], [1.689, 5.335, 14.584], [5.622, 9.107, 15.035], [1.821, 6.917, 15.03], [0.343, 9.196, 18.437], [5.234, 4.101, 14.555], [3.952, 2.664, 16.951]]}, "run_times": ["melt and quench of 2 cells with the learned potential PET-MAD, 64 runs (157 atoms): 1,964 to 4,456 s each on 4 vCPUs (AMD EPYC, Intel Xeon).", "r²SCAN relaxation, 128 runs (157 atoms): 90 to 927 s each on 16 vCPUs (AMD EPYC, Intel Xeon).", "HSE06 single point, 4 runs (157 atoms): 409 to 701 s each on 16 vCPUs (AMD EPYC)."]}